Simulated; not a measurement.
{"formula": "InCrSbF6", "space_group": "P1", "property": "band gap", "method": {"name": "HSE06, without phonons or spin–orbit coupling, but for the values that name the coupling", "program": "dft", "known_error": "In our tests on 44 magnetic insulators of 3d metals, HSE06 missed the measured gap, mostly an edge of absorption, by 0.7 eV on average, and was usually too wide."}, "notes": ["The least direct gap is taken within one spin.", "HSE06's band edges were sought on its k-mesh, at points where the ground state's bands lie at or near their edges, and where its own levels pointed to a narrower gap. So a place that symmetry doesn't fix is usually taken from those bands, and is only rough.", "Excitations within a partly filled d shell can absorb light far below this gap.", "That is with the moments along c, and is only an estimate, since a magnet's band edges may be other states in the two methods.", "Coordinates of k are in the reciprocal axes of the conventional cell.", "The remaining notes are on the crystal's structure and ground state.", "r²SCAN+U+rVV10 can choose the wrong magnetic order, or give one to a crystal that really has none."], "caution": "The crystal's structure or ground state is in some doubt; see the notes after the results.", "structure": {"cell": {"a": 4.595, "b": 5.529, "c": 6.039, "alpha": 110.47, "beta": 93.13, "gamma": 89.45}, "sites": [["In", "1a", 0, 0, 0], ["Cr", "1a", 0.572, 0.3093, 0.7004], ["Sb", "1a", 0.4927, 0.6747, 0.3376], ["F", "1a", 0.3752, 0.3063, 0.2938], ["F", "1a", 0.3557, 0.5721, 0.9405], ["F", "1a", 0.3783, 0.04, 0.7728], ["F", "1a", 0.7405, 0.5886, 0.6018], ["F", "1a", 0.795, 0.0264, 0.4836], ["F", "1a", 0.8381, 0.5346, 0.1654]], "relaxed_in": "r²SCAN+U+rVV10 (U = 1 eV on Cr)", "starting_structure": "a calculated one from the Alexandria database"}, "values": {"band_gap_eV": 3.34, "gap_type": "between opposite spins", "valence_top_at": "zone-boundary point k = (0.5, 0, −0.5)", "conduction_bottom_at": "near k = (0.02, −0.57, 0.36)", "least_direct_gap_eV": 3.59, "least_direct_gap_at": "zone-boundary point k = (0.5, 0.5, −0.5)", "band_gap_with_spin_orbit_eV": 3.34, "sizes_of_the_largest_moments_within_atomic_spheres_μB": {"Cr": 3.02}}, "ground_state": {"method": "r²SCAN+U+rVV10", "program": "dft", "energy_above_hull_meV_per_atom": 259, "band_gap_eV": 2.43, "band_gap_with_spin_orbit_eV": 2.43, "magnetic_order": "ferromagnetic", "kind_of_order_is_decided_in_this_method": false}, "notes_on_the_results": {"notes": ["The valence top is in the majority spin, and the conduction bottom in the other.", "Spin–orbit coupling doesn't change the gap in r²SCAN+U+rVV10 on this structure, and so is taken not to change HSE06's.", "The remaining notes are on the crystal's structure and ground state.", "The crystal's relaxation moved far from the starting structure.", "The magnetic order is undecided, since the lowest states are too close to rank with confidence.", "The gap depends on the order: in r²SCAN+U+rVV10 and on the same k-points, another state, with opposed spins and no net moment, has a gap that is 0.28 eV wider."]}, "run_times": {"this_property": ["HSE06 single point with band energies (9 atoms, 48 k-points, bands at 6 k-points, spin-polarised): 26 s on 16 vCPUs (AMD EPYC)."]}}